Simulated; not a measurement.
{"formula": "Ca2GaGeN", "space_group": "P2_1/m", "property": "elastic stiffness", "method": {"name": "r²SCAN, from the stresses under strains of about 1% with the atoms relaxed, at 0 K", "program": "dft", "known_error": "In our tests of r²SCAN on semiconductors and insulators without moments, the bulk modulus was typically 6% from the measured one (167 crystals), and the shear modulus 4%, mostly too high (57)."}, "notes": ["The constants are the independent ones, in Voigt's notation, with x along a and y in the plane of a and b.", "The first three moduli are a polycrystal's, as Hill's means of Reuss's and Voigt's bounds, and they give the sound speeds and the Debye temperature. The hydrostatic bulk modulus is a single crystal's, in the limit of zero pressure. The minimum conductivity is Cahill's estimate of what vibrations alone would carry in the same solid fully disordered, at high temperature, and isn't the crystal's.", "An elastically stable crystal can still have unstable vibrations."], "caution": "The crystal's structure or ground state is in some doubt; see the notes after the results.", "values": {"bulk_modulus_GPa": 61.2, "shear_modulus_GPa": 42.8, "young_modulus_GPa": 104, "poisson_ratio": 0.22, "elastically_stable": true, "elastic_constants_GPa": {"C11": 131, "C12": 35.5, "C13": 35.1, "C22": 167, "C23": 19.0, "C33": 97.1, "C44": 34.7, "C55": 38.9, "C66": 47.4, "C15": 8.1, "C25": 4.9, "C35": 12.4, "C46": 7.8}, "density_g_per_cm3": 3.89, "hydrostatic_bulk_modulus_GPa": 58.6, "bulk_modulus_bounds_GPa": [58.6, 63.8], "shear_modulus_bounds_GPa": [41.1, 44.5], "universal_anisotropy_index": 0.5, "bulk_over_shear_modulus": 1.43, "young_moduli_along_x_y_z_GPa": [113, 156, 84.5], "linear_compressibilities_along_x_y_z_per_TPa": [4.52, 4.2, 8.37], "longitudinal_sound_speed_km_per_s": 5.51, "transverse_sound_speed_km_per_s": 3.32, "mean_sound_speed_km_per_s": 3.67, "debye_temperature_K": 401, "minimum_lattice_thermal_conductivity_W_per_m_K": 0.91}, "structure": {"cell": {"a": 6.644, "b": 3.91, "c": 8.175, "beta": 108.13}, "sites": [["Ca", "2e", 0.1799, 0.25, 0.3725], ["Ca", "2e", 0.1942, 0.25, 0.9673], ["Ga", "2e", 0.5327, 0.25, 0.7516], ["Ge", "2e", 0.6879, 0.25, 0.3017], ["N", "2e", 0.8307, 0.25, 0.8303]], "relaxed_in": "r²SCAN", "starting_structure": "a calculated one, made by putting other elements into a structure from the Materials Project or the Crystallography Open Database and relaxing it with the learned potential PET-OMat"}, "ground_state": {"method": "r²SCAN", "program": "dft", "energy_above_hull_meV_per_atom": 0, "magnetic_order": "none"}, "notes_on_the_results": {"notes": ["The remaining notes are on the crystal's structure and ground state.", "In r²SCAN, a gap as narrow as this crystal's is often half the real one, or less."]}, "run_times": {"this_property": ["r²SCAN relaxation in a fixed cell for the elastic constants, 8 runs (10 atoms, 1,530 k-points): from 2.3 min (5 steps) to 5.5 min (7 steps) on 16 vCPUs (AMD EPYC), summing to 30 min."]}}